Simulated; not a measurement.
{"step": "HCOOH* → COOH* + H*", "face": "Ru(0001)", "about": "Part of a network of reactions for the thermal atomic layer deposition of Ru on itself. The slab was cut from the crystal at rev-vdW-DF2's lattice (a = 2.711, c = 4.276 Å), and is 6.4 Å thick, with its lowest 50% of atoms held. In rev-vdW-DF2's tests of this slab with Cl, CO and an adatom, a finer k-mesh than the energies' moved an energy of adsorption by up to 0.01 eV (0.5%), a wider cell (where the site was the same) by 0.01 eV (0.6%), and more held layers by 0.07 eV (3.3%), where the percentages are of those energies' mean size.", "method": "Plane-wave PAW DFT in our DFT code. rev-vdW-DF2 made the structures and vibrations, from starts that learned potentials proposed, and r²SCAN+rVV10, optB88-vdW and RPBE are single points on those structures. optB88-vdW is close kin to rev-vdW-DF2, so their agreement shows little, and RPBE has no dispersion, so it binds large fragments too weakly. A star marks what is adsorbed. Each fragment is alone in its cell on a clean face, where a film that grows is crowded and rough. Energies are electronic, with no zero-point energy unless they say so. The slab is Ru64, with its lowest 32 atoms held, in a cell of 1.02 nm² by 25 Å, with a dipole correction. Its k-mesh is 2×2 shifted for structures and 3×3 shifted for energies, which are extrapolated from a Gaussian smearing of 0.2 eV. Each energy had a search for lower electronic states. rev-vdW-DF2's also tested for a magnet, and the other methods have spin only where it found one. Wavenumbers are with the slab held still, so by the reduced mass the stretch of a bond to one of its atoms is too low, by up to about half where that atom is much the lighter. Reactants and products are each at their lowest found, and apart, from runs that aren't among those timed here. Free molecules and solids were relaxed in rev-vdW-DF2 too, in cells and meshes of their own, and each method has one cutoff for them and the slab. Atoms count as bonded within 1.22 times the sum of their covalent radii plus 0.1 Å, and hollows of different stacking aren't told apart.", "search": "The learned potential PET-MAD began 18 scans and 40 guesses with the bonds half made, and refined the lowest, which it also tried at 24 other places. Another learned potential climbed from 32 copies of the lowest tops. DFT tried 2 of the lowest paths, and a lower one may exist. Moves between sites and conformers are taken to be faster than the step. One calculator jumped between all these structures, which is the likely cause of any warning on its trajectory's energy.", "known_errors": ["Against 15 barriers of small molecules on Ru, Rh, Ir and NiAl, derived from measurements (three are those of functionals that match molecular beams, one of them RPBE), the mean absolute error was 0.41 eV (46% of the mean size) in rev-vdW-DF2, 0.50 (55%) in r²SCAN+rVV10, 0.35 (39%) in optB88-vdW and 0.16 (18%) in RPBE. On average rev-vdW-DF2 put the 7 from the gas 0.56 eV (77%) too low, the 5 splittings on the surface 0.29 eV (31%) too low and the 3 recombinations 0.28 eV (22%) too high. In rev-vdW-DF2, 29 differences between them of over 0.2 eV (0.87 on average) were 58% off, and 86% had the right sign. So rev-vdW-DF2 missed our pass mark (0.2 eV and 25%, with differences under 50% off and 85% right in sign). RPBE met it. Trends between faces are barely tested. No measured case had a halogen, a precursor or a large ligand, or was on Mo or a silicide.", "A random 162 steps were searched again on PET-MAD alone, about three times as hard and from another seed. In rev-vdW-DF2 its top was over 0.1 eV lower (about 14% of a typical barrier) in 24, and that much higher in 11. Only 10 of the lower ones were converged saddles that lead to the products, and those were at most 0.5 eV lower.", "As a test of the program alone, VASP made r²SCAN+rVV10 single points on the same structures for 1099 steps of smaller fragments without spin. Its barriers differed from our DFT code's by a mean 0.004 eV (0.6% of their mean size), and by at most 0.03."], "outcome": "The top is a saddle that was converged on DFT's forces, with a negative curvature along its mode. DFT relaxations from its two sides gave the structures before and after it. Those could stop at 0.05 eV/Å, so either may be a shelf and no true minimum.", "top_above_the_reactants_eV": {"rev-vdW-DF2": 0.22, "r²SCAN+rVV10": 0.06, "optB88-vdW": 0.34, "RPBE": 0.55, "range": "0.49 eV, 168% of their mean size (0.28 eV without RPBE)"}, "top_above_the_free_molecule_eV": {"rev-vdW-DF2": -0.62, "r²SCAN+rVV10": -0.96, "optB88-vdW": -0.52, "RPBE": 0.36, "range": "1.32 eV, 215% of their mean size (0.44 eV without RPBE)", "signs": "differ, but only by RPBE's"}, "reaction_energy_eV": {"rev-vdW-DF2": -0.73, "r²SCAN+rVV10": -0.86, "optB88-vdW": -0.64, "RPBE": -0.55, "range": "0.31 eV, 45% of their mean size (0.22 eV without RPBE)", "signs": "agree"}, "rates": {"about": "By transition-state theory, at kT/h over the highest in free energy of the top and the two sides, with no tunnelling, diffusion or count of equivalent paths. Where two fragments meet, a constant is per site, and is to be multiplied by both coverages. The adsorbate's atoms vibrate harmonically on a rigid slab, with imaginary modes and those under 50 cm⁻¹ raised to that, which understates the entropy of what is loosely bound.", "°C": [200, 300, 400], "forward": {"rev-vdW-DF2_zero_point_change_to_the_top_eV": -0.13, "rev-vdW-DF2_prefactor_over_the_top_at_300_°C_per_s": "8.0e+11", "log10_rate_constant_per_s": {"rev-vdW-DF2": [10.9, 11.1, 11.3], "r²SCAN+rVV10": [12.6, 12.6, 12.5], "optB88-vdW": [9.6, 10.1, 10.4], "RPBE": [7.4, 8.2, 8.8], "range": [5.2, 4.4, 3.7], "range_without_RPBE": [3.0, 2.5, 2.1]}}, "backward": {"rev-vdW-DF2_zero_point_change_to_the_top_eV": -0.02, "rev-vdW-DF2_prefactor_over_the_top_at_300_°C_per_s": "3.2e+12", "log10_rate_constant_per_s": {"rev-vdW-DF2": [2.5, 4.3, 5.5], "r²SCAN+rVV10": [3.0, 4.7, 5.9], "optB88-vdW": [2.2, 4.1, 5.4], "RPBE": [1.0, 3.1, 4.5], "range": [2.0, 1.6, 1.4], "range_without_RPBE": [0.8, 0.6, 0.5]}}, "from_the_gas": {"about": "Of an ideal gas that is trapped at every collision, and then either leaves or takes this step, on 15 sites a nm².", "collisions_per_site_and_s_at_10_Pa": [12000.0, 11000.0, 10000.0], "log10_chance_per_collision": {"rev-vdW-DF2": [0.0, 0.0, -0.1], "r²SCAN+rVV10": [0.0, 0.0, 0.0], "optB88-vdW": [0.0, -0.1, -0.2], "RPBE": [-7.5, -6.9, -6.5], "range": [7.5, 6.9, 6.5], "range_without_RPBE": [0.0, 0.1, 0.2]}}}, "in_rev-vdW-DF2": {"apart": {"HCOOH*": "O to 1 Ru", "H*": "H to 3 Ru", "COOH*": "O to 1 Ru; C to 1 Ru"}, "along_the_path": {"before": {"eV_against_the_top_on_the_structures_mesh": -0.01, "parting_C2–H3_Å": 1.22, "bonded": "O to 1 Ru (×2); C to 2 Ru; H to 1 Ru"}, "top": {"eV_against_the_top_on_the_structures_mesh": 0.0, "parting_C2–H3_Å": 1.35, "bonded": "O to 1 Ru (×2); C to 2 Ru; H to 1 Ru"}, "after": {"eV_against_the_top_on_the_structures_mesh": -0.7, "parting_C2–H3_Å": 2.9, "bonded": "O to 1 Ru (×2); C to 3 Ru; H to 3 Ru"}}, "at_the_top": {"bonds_to_the_slab_Å": {"O1–Ru(s)": [2.18], "C2–Ru(s)": [2.08, 2.35], "H3–Ru(s)": [1.75], "O4–Ru(s)": [2.31]}, "own_bonds_Å": {"O1–C2": 1.28, "C2–H3": 1.35, "C2–O4": 1.43, "O4–H5": 0.98}, "bader_charge_e": -0.52, "bader_charges_e": {"O1": -1.08, "C2": 1.0, "H3": 0.0, "O4": -1.02, "H5": 0.58}, "work_function_eV": {"clean": 5.3, "with_it": 4.91}, "d_band_centre_of_the_bonded_atoms_when_clean_eV": -1.46, "largest_move_of_a_slab_atom_Å": 0.12, "wavenumbers_cm-1": "259i 88 172 212 248 323 528 608 757 774 859 1159 1338 1680 3500", "structure_Å": "O1 0.00 0.00 2.14; C2 1.02 0.64 1.71; H3 2.22 0.04 1.86; O4 1.18 1.95 2.24; H5 0.37 2.13 2.77; Ru(s) -0.54 0.10 0.03; Ru(s) 2.24 0.12 0.11; Ru(s) 0.86 2.55 0.02"}}, "notes": ["No barrier was sought between the gas and its adsorbed state."], "run_times": ["a search for a fragment's poses with the learned potential PET-MAD (69 atoms): 489 s on 16 vCPUs (AMD EPYC).", "a search for a step's saddles with the learned potential PET-MAD (69 atoms): 1,290 s on 16 vCPUs (AMD EPYC).", "rev-vdW-DF2 search for a saddle and its ends in our DFT code, with the learned potential PET-MAD choosing the steps (69 atoms): 855 s on 16 vCPUs (AMD EPYC).", "rev-vdW-DF2 relaxation of a slab in our DFT code (64 atoms): 29 s on 16 vCPUs (AMD EPYC).", "rev-vdW-DF2 single point on a slab in our DFT code, with a search for lower electronic states, 3 runs (64 to 69 atoms): 18 to 322 s each on 16 vCPUs (AMD EPYC).", "r²SCAN+rVV10 single point on a slab in our DFT code, with a search for lower electronic states, 2 runs (64 to 69 atoms): 115 to 233 s each on 16 vCPUs (AMD EPYC).", "optB88-vdW single point on a slab in our DFT code, with a search for lower electronic states, 2 runs (64 to 69 atoms): 35 to 74 s each on 16 vCPUs (AMD EPYC).", "RPBE single point on a slab in our DFT code, with a search for lower electronic states, 2 runs (64 to 69 atoms): 31 to 61 s each on 16 vCPUs (AMD EPYC).", "searches for saddles and their ends with a learned potential, and not DFT (69 atoms): 15 s on one shared H100.", "rev-vdW-DF2 force constants of an adsorbate by finite differences in our DFT code (69 atoms): 498 s on 16 vCPUs (AMD EPYC)."]}